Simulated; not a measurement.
{"subject": "2H-WSe₂ with Zr on 4.17% of the W sites (6.7×10²⁰ cm⁻³)", "series": ["Dopants on 4.17% of the W sites of 2H-WSe₂ (6.7×10²⁰ cm⁻³)", "Zr on W in 2H-WSe₂"], "host": {"name": "2H-WSe₂", "space_group": "P6_3/mmc", "conventional_vectors_ang": {"a": [3.3, 0.0, 0.0], "b": [-1.65, 2.858, 0.0], "c": [0.0, 0.0, 13.151]}, "about": "Its lattice was relaxed beforehand in our DFT code, with r²SCAN+rVV10. It's the bulk layered crystal, and not a monolayer. Where the cell has several layers, only one holds a dopant.", "conduction_edge_at": "0.54 of the way from Γ to K", "valence_edge_at": "Γ"}, "cell": {"about": "One neutral dopant in a periodic cell with the undoped lattice, so the dopants form an ordered array, all of them substitutional, with no pairs, clusters or compensating defects. It doesn't show whether so much can be dissolved, or how much of it would be active in a real sample. In particular, one neutral dopant can't form a negative DX centre by taking another's electron.", "formula": "W23Se48Zr", "nearest_dopants_apart_ang": 11.4, "vectors_ang": [[-9.9, -5.716, 0.0], [-9.9, 5.716, 0.0], [0.0, 0.0, -13.151]]}, "structure": {"method": "r²SCAN+rVV10 in VASP 6.6.1 (our patched build), on a k-mesh of 3×3×3, through Γ, with our own optimiser. PBEsol first relaxed 6 starts with no symmetry in a cell of 72 atoms: the dopant on its site, with its neighbours moved out or in, with a bond broken in either of two ways, and shaken. r²SCAN+rVV10 then relaxed the lowest few there, each with the symmetry that it nearly had, and the best once more with no symmetry and a bond stretched. A form with less symmetry is taken only if it's lower by about 0.03 eV. In r²SCAN+rVV10, a dopant whose valence differs from the replaced atom's began with a moment, and unless one is given lost it, or was lower without it. A hybrid's own relaxation, which wasn't run, might trap a carrier that this leaves free.", "site": "W site, beside 6 Se", "point_group": "-6m2", "keeps_the_site's_symmetry": true, "dopant's_move_ang": 0.0, "bonds_ang": ["Se 2.630", "Se 2.630", "Se 2.630", "Se 2.630", "Se 2.630", "Se 2.630"], "the_replaced_atom's_bonds_ang": ["Se 2.533", "Se 2.533", "Se 2.533", "Se 2.533", "Se 2.533", "Se 2.533"], "atoms_near_the_dopant_ang": ["Zr 0.000 0.000 0.000", "Se -1.744 -1.007 1.692", "Se -1.744 -1.007 -1.692", "Se 0.000 2.014 1.692", "Se 0.000 2.014 -1.692", "Se 1.744 -1.007 1.692", "Se 1.744 -1.007 -1.692", "W -3.355 -0.027 0.000", "W 1.701 -2.892 0.000", "W -1.701 -2.892 0.000", "W 1.654 2.919 0.000", "W -1.654 2.919 0.000", "W 3.355 -0.027 0.000", "Se 0.000 -3.786 1.659", "Se 0.000 -3.786 -1.659", "Se 3.279 1.893 1.659", "Se 3.279 1.893 -1.659", "Se -3.279 1.893 1.659", "Se -3.279 1.893 -1.659"]}, "lattice_strain": {"method": "r²SCAN+rVV10 in VASP 6.6.1 (our patched build): the doped cell's stress, less the undoped cell's and corrected for the plane waves' cutoff and the forces left on its atoms, over the host's stiffness. This is the strain that would free the cell, to first order, averaged over the dopant's orientations. It includes the free carriers' own effect. The bands below are at the undoped lattice, and the gap's further change is the undoped host's under this strain, in r²SCAN+rVV10.", "known_error": "Against measured lattices, for 17 dopants in Si, Ge, diamond, GaAs, GaSb and two oxides, the median error in the strain over the dopants' density was 0.25 Å³, or 9%, with every sign right, which passed our check. In those oxides, Nb's in SrTiO₃ was 1% too large, and Sn's in In₂O₃ 37% too small. It has no layered host. ", "mean_linear_strain_percent": 0.17, "by_axis_percent": {"across c": 0.627, "along c": -0.745}, "linear_strain_over_the_dopants'_density_ang3": 2.53, "gap's_further_change_eV": -0.042}, "bands": {"method": "Each method is a self-consistent run in VASP 6.6.1 (our patched build) on the structure above, with a Gaussian smearing of 0.08 eV and no spin–orbit coupling. Our own script unfolds its orbitals by projecting them on the host's Bloch states. A doped cell's band edge is where most of the weight of the host's edge state has gone, so the dopant's own states may lie in the gap beyond it. Where the dopant splits degenerate states, an edge or valley is the mean of those that fold onto one k-point of the cell. Changes are from the same cell with no dopant, and an edge's own shift is against the mean potential at the cores of the host's atoms beyond the dopant's neighbours. A share on an atom is that of the weight within all the atoms' spheres. Carriers count as free where over half of their orbital (or 35%, if that gives a whole number of them) lies on the host's few states nearest the edge, or nearly all on its nearest dozen, and the edge itself holds some. Two filled orbitals that share one such state evenly count as one. The plane waves reach 330 eV, with the PAW files Se_GW, W_sv and Zr_sv. The undoped host's Fermi surface for that many carriers comes from fine k-meshes of its primitive cell, in the same method, at 0 K, and gives the rigid bands' values. The unfolded band's shift and slope at 4 pairs of k-points then give the values with the dopant, and those with the same carriers in a uniform background in its place. Those points lie away from the array's Bragg planes, on HSE06's surface for the nearest of 0.5, 1, 2 or 3 carriers in the cell. An ordered array also slows an orbital just by mixing in the host's states that it folds nearby, as a random alloy wouldn't. So the slope is divided by that which the same mixture of up to 14 of the nearest would have in the rigid bands. The Fermi level and the edges keep the array's repulsion between those states, except among nearly level ones, whose mean is taken. The optical mass is ne²/ε₀ωp², with ωp unscreened, so a measured plasma edge lies lower by about √ε∞. It has no enhancement by phonons. None of these functionals has the carriers' dynamical screening, which narrows a real doped crystal's gap, and only the hybrid has part of their exchange. Levels are from the doped cell's valence edge, and their ranges are over the k-points that were run. The dopant's own are the states with over a quarter of their weight on it, within the energies that were looked at. For these levels, an edge that isn't well defined is taken as the undoped cell's, aligned by the potential at the cores, or, in a cell with no free carriers or partly filled band, as its lowest empty level, if that is higher.", "known_error": "The masses missed our check against measured plasma energies: for 10 pairs of host and dopant, HSE06's median error was 32%, and the meta-GGAs' 19 to 34%. In HSE06, Mo in In₂O₃ got no mass, and counts as a miss. P in Ge was within 1%, Sn in In₂O₃ about 10% too light, C in GaAs 45% too heavy, and Nb in SrTiO₃ 65% too light. Two labs' masses for Al in ZnO themselves differ by a factor of 1.8. The rise of the absorption edge, or of the Fermi level over the valence edge, missed our check: for 10 donors in oxides and GaN, HSE06's was always above the measured one, by a median of 0.24 eV, or 82%, and the meta-GGAs' by 0.23 to 0.29 eV. It had the right order in 39 of the 41 pairs of one lab's samples that differ by over 0.05 eV. The gap's narrowing by carriers missed our check: for Si in β-Ga₂O₃ and Zn in GaAs, HSE06 gave only about 12% of that inferred from measurements, and the meta-GGAs about 5%. Which of a dopant's carriers are bound, and its own levels, weren't checked against measurements, and one dopant in a cell can't be a mixture of charge states. Mo on 6.25% of In₂O₃'s In sites has no free electrons here in HSE06, though measured Mo-doped films have 2 to 5×10²⁰ cm⁻³. In our tests on F in ZnO and Al in Si, a cutoff of 620 eV with finer grids moved the meta-GGAs' change of gap, Fermi level and mass by at most 1%. For Al in 54 atoms of Si, a finer k-mesh moved HSE06's by 3%, 1% and under 1%. The array's shape matters. For 147 dopants in two shapes of cell, scaled to one concentration, r²SCAN's change of gap differed by a median of 0.012 eV (28% of it), and for one in ten by over 0.04 eV, or more than its own size. Between two shapes of cell, for 120 donors and acceptors in r²SCAN, the dopant's effect on the Fermi level differed by a median of 0.006 eV (2% of its depth), and for one in ten by over 0.04 eV (9%). Its effect on the mass differed by under 4% of the mass for nine in ten. ", "HSE06, a screened hybrid": {"k_mesh": "2×2×2, shifted off Γ", "spin": "It was run without spin.", "outcome": "The dopant mixes so strongly with the host's valence band that its holes are neither clearly free nor clearly bound, so they are given no number, Fermi level or mass.", "undoped_gap_eV": 1.497, "conduction_edge": {"shift_eV": 0.049, "weight_kept_percent": 96, "on_the_dopant_percent": 0.5, "split_between": [{"shift_eV": -0.021, "weight_percent": 36}, {"shift_eV": 0.052, "weight_percent": 32}, {"shift_eV": 0.126, "weight_percent": 28}]}, "valence_edge": {"note": "It isn't well defined, since the dopant spreads its weight over levels that lie well apart.", "split_between": [{"shift_eV": -0.547, "weight_percent": 17}, {"shift_eV": 0.228, "weight_percent": 81}]}, "next_valleys": [{"band": "conduction", "at": "0.25 of the way from K to H", "from_the_edge_when_undoped_eV": 0.256, "change_eV": 0.023}, {"band": "valence", "at": "K", "from_the_edge_when_undoped_eV": 0.19, "change_eV": null}], "impurity_bands_in_the_gap": [{"mean_eV": 0.06, "range_eV": [0.02, 0.23], "filled_percent": 25, "on_the_dopant_percent": 12, "on_its_neighbours_percent": 12, "can_hold_electrons": 2}], "energies_looked_at_eV": [-1.1, 2.9]}, "r²SCAN, a meta-GGA": {"k_mesh": "5×5×5, through Γ", "spin": "It was run without spin.", "outcome": "Each dopant gives 2 free holes to the host's valence band, or 1.3×10²¹ cm⁻³.", "undoped_gap_eV": 1.136, "gap_change_eV": -0.082, "conduction_edge": {"shift_eV": 0.045, "weight_kept_percent": 96, "on_the_dopant_percent": 0.5, "split_between": [{"shift_eV": -0.016, "weight_percent": 36}, {"shift_eV": 0.048, "weight_percent": 31}, {"shift_eV": 0.116, "weight_percent": 28}]}, "valence_edge": {"shift_eV": 0.127, "weight_kept_percent": 87, "on_the_dopant_percent": 4.2, "split_between": [{"shift_eV": -0.564, "weight_percent": 11}, {"shift_eV": 0.127, "weight_percent": 87}]}, "next_valleys": [{"band": "conduction", "at": "0.25 of the way from K to H", "from_the_edge_when_undoped_eV": 0.255, "change_eV": 0.02}, {"band": "valence", "at": "K", "from_the_edge_when_undoped_eV": 0.225, "change_eV": -0.051}], "free_holes": {"undoped_in_a_uniform_background": {"gap_change_eV": 0.013, "fermi_level_below_the_valence_edge_eV": 0.391, "optical_mass_in_electron_masses": 0.865, "unscreened_plasma_energy_eV": 1.46}, "undoped_with_rigid_bands": {"fermi_level_below_the_valence_edge_eV": 0.391, "optical_mass_in_electron_masses": 0.86, "optical_mass_by_axis": {"across c": 0.744, "along c": 1.25}, "unscreened_plasma_energy_eV": 1.47, "states_at_the_fermi_level_per_eV_cm3": 8.7e+21}, "rigid_bands'_change_with_spin_orbit_coupling": {"fermi_level's_depth_eV": -0.048, "optical_mass_percent": 2}}, "notes": ["We couldn't follow the unfolded band at the sampled k-points, where the dopant mixes strongly with it or another band crosses it, so it's given no Fermi level or mass."]}, "TASK, a meta-GGA made for band gaps": {"k_mesh": "5×5×5, through Γ", "spin": "It was run without spin.", "outcome": "The dopant mixes so strongly with the host's valence band that its holes are neither clearly free nor clearly bound, so they are given no number, Fermi level or mass.", "undoped_gap_eV": 1.395, "conduction_edge": {"shift_eV": 0.041, "weight_kept_percent": 95, "on_the_dopant_percent": 0.4, "split_between": [{"shift_eV": -0.025, "weight_percent": 32}, {"shift_eV": 0.072, "weight_percent": 62}]}, "valence_edge": {"note": "It isn't well defined, since the dopant spreads its weight over levels that lie well apart.", "split_between": [{"shift_eV": -0.549, "weight_percent": 14}, {"shift_eV": 0.152, "weight_percent": 84}]}, "next_valleys": [{"band": "conduction", "at": "0.25 of the way from K to H", "from_the_edge_when_undoped_eV": 0.096, "change_eV": 0.031}, {"band": "valence", "at": "K", "from_the_edge_when_undoped_eV": 0.222, "change_eV": null}]}, "LAK, a meta-GGA made for gaps and bonding": {"k_mesh": "5×5×5, through Γ", "spin": "It was run without spin.", "outcome": "Each dopant gives 2 free holes to the host's valence band, or 1.3×10²¹ cm⁻³.", "undoped_gap_eV": 1.201, "gap_change_eV": -0.094, "conduction_edge": {"shift_eV": 0.047, "weight_kept_percent": 96, "on_the_dopant_percent": 0.5, "split_between": [{"shift_eV": -0.014, "weight_percent": 36}, {"shift_eV": 0.05, "weight_percent": 31}, {"shift_eV": 0.118, "weight_percent": 28}]}, "valence_edge": {"shift_eV": 0.141, "weight_kept_percent": 86, "on_the_dopant_percent": 4.3, "split_between": [{"shift_eV": -0.565, "weight_percent": 12}, {"shift_eV": 0.141, "weight_percent": 86}]}, "next_valleys": [{"band": "conduction", "at": "0.25 of the way from K to H", "from_the_edge_when_undoped_eV": 0.262, "change_eV": 0.022}, {"band": "valence", "at": "K", "from_the_edge_when_undoped_eV": 0.222, "change_eV": -0.038}], "free_holes": {"undoped_in_a_uniform_background": {"gap_change_eV": 0.001, "fermi_level_below_the_valence_edge_eV": 0.406, "optical_mass_in_electron_masses": 0.832, "unscreened_plasma_energy_eV": 1.49}, "undoped_with_rigid_bands": {"fermi_level_below_the_valence_edge_eV": 0.399, "optical_mass_in_electron_masses": 0.829, "optical_mass_by_axis": {"across c": 0.724, "along c": 1.17}, "unscreened_plasma_energy_eV": 1.49, "states_at_the_fermi_level_per_eV_cm3": 8.6e+21}}, "notes": ["We couldn't follow the unfolded band at the sampled k-points, where the dopant mixes strongly with it or another band crosses it, so it's given no Fermi level or mass."]}, "agreement": "The methods that give one agree on the number of free carriers. At the undoped lattice the gap narrows in r²SCAN and LAK."}, "run_times": ["PBEsol relaxation of a doped cell in VASP, 6 runs (72 atoms): 372 to 867 s each on 16 vCPUs (AMD EPYC, Intel Xeon).", "r²SCAN+rVV10 relaxation of a doped cell in VASP, 2 runs (72 atoms): 1,425 to 1,722 s each on 32 vCPUs (AMD EPYC, Intel Xeon).", "r²SCAN bands of the doped cell in VASP (72 atoms): 1,406 s on 32 vCPUs (AMD EPYC).", "r²SCAN+rVV10 stress of the doped cell in VASP (72 atoms): 1,572 s on 32 vCPUs (AMD EPYC).", "r²SCAN+rVV10 stress of the undoped cell in VASP (72 atoms): 1,386 s on 32 vCPUs (AMD EPYC).", "r²SCAN bands of the undoped cell in VASP (72 atoms): 955 s on 32 vCPUs (AMD EPYC).", "r²SCAN bands of the undoped cell with carriers in a uniform background in VASP (72 atoms): 963 s on 32 vCPUs (AMD EPYC).", "TASK bands of the doped cell in VASP (72 atoms): 1,394 s on 32 vCPUs (AMD EPYC).", "TASK bands of the undoped cell in VASP (72 atoms): 977 s on 32 vCPUs (Intel Xeon).", "TASK bands of the undoped cell with carriers in a uniform background in VASP (72 atoms): 662 s on 32 vCPUs (AMD EPYC).", "LAK bands of the doped cell in VASP (72 atoms): 1,053 s on 32 vCPUs (AMD EPYC).", "LAK bands of the undoped cell in VASP (72 atoms): 1,037 s on 32 vCPUs (AMD EPYC).", "LAK bands of the undoped cell with carriers in a uniform background in VASP (72 atoms): 946 s on 32 vCPUs (AMD EPYC).", "HSE06 bands of the doped cell in VASP (72 atoms): 8,644 s on 32 vCPUs (AMD EPYC).", "HSE06 bands of the undoped cell in VASP (72 atoms): 8,464 s on 32 vCPUs (Intel Xeon).", "HSE06 bands of the undoped cell with carriers in a uniform background in VASP (72 atoms): 8,115 s on 32 vCPUs (AMD EPYC)."]}